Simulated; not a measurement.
{"material": "amorphous Hf₅₀Mg₂₆Al₂₄ oxynitride with 50% N", "nominal_atomic_percent": {"Al": 10.45, "Hf": 21.78, "Mg": 11.32, "N": 28.22, "O": 28.22}, "how_its_cells_were_made": "The learned potential PET-MAD-S 1.6 cooled 6 melts of about 101 atoms (starting temperature 4100 to 4400 K) at 91 to 98 K/ps, with its pressure corrected to DFT's, to 45% of their starting temperature, and then to 300 K in a few ps. VASP, in r²SCAN+rVV10 without spin, then relaxed each glass's atoms and volume at 0 K. Springs kept the hot anions from pairing. So fast a quench leaves more disorder than a real glass has, and the composition may really crystallise or unmix.", "cell": "Number 3 of 6. One cell's values scatter about the glass's.", "atoms_in_the_cell": {"Al": 10, "Hf": 22, "Mg": 11, "N": 28, "O": 28}, "structure": {"method": "A learned potential's quench, last relaxed in r²SCAN+rVV10 by our DFT code.", "cubic_cell_side_angstrom": 10.677, "positions_angstrom": {"Al": [[6.89, 0.11, 2.24], [7.95, 7.36, 9.1], [5.53, 4.74, 5.15], [1.73, 9.13, 4.09], [4.05, 4.78, 7.8], [6.37, 7.99, 5.66], [2.22, 1.46, 3.85], [2.01, 6.82, 8.06], [4.64, 7.36, 8.16], [0.36, 4.02, 2.42]], "Hf": [[1.45, 9.78, 9.62], [5.1, 3.1, 2.4], [1.86, 1.13, 1.15], [3.28, 6.13, 2.46], [10.18, 2.71, 4.99], [10.35, 0.11, 2.8], [9.32, 9.22, 0.25], [1.76, 2.13, 7.42], [10.34, 5.14, 7.32], [3.45, 3.51, 10.44], [3.59, 9.95, 7.36], [0.45, 6.75, 0.1], [6.76, 10.1, 7.93], [10.41, 3.7, 10.04], [7.18, 5.21, 7.63], [5.27, 2.06, 7.85], [8.03, 0.27, 5.24], [8.43, 5.6, 1.2], [9.63, 7.94, 6.21], [4.99, 0.67, 0.17], [8.07, 5.4, 4.34], [7.34, 2.8, 10.34]], "Mg": [[8.66, 2.3, 7.63], [5.38, 5.76, 0.09], [3.62, 8.33, 0.33], [6.09, 7.98, 2.5], [0.65, 10.63, 6.05], [8.11, 2.72, 2.63], [2.58, 3.96, 4.69], [9.4, 7.93, 3.22], [0.98, 6.2, 4.75], [5.22, 1.34, 5.02], [3.75, 7.43, 5.31]], "N": [[8.82, 6.6, 7.62], [1.41, 1.87, 5.44], [4.04, 4.54, 1.45], [8.8, 7.09, 10.67], [1.91, 10.56, 2.98], [0.89, 2.26, 2.7], [5.29, 2.69, 9.82], [6.53, 3.78, 3.85], [10.49, 5.04, 1.0], [3.75, 1.9, 1.17], [9.11, 1.37, 3.77], [1.59, 0.19, 7.96], [10.5, 9.43, 4.52], [8.49, 4.03, 8.95], [6.7, 6.12, 5.7], [6.73, 1.12, 6.57], [7.78, 6.69, 2.76], [5.24, 8.7, 7.01], [6.58, 1.74, 1.46], [0.82, 5.56, 9.05], [2.98, 8.3, 8.9], [5.49, 3.99, 6.9], [9.68, 6.61, 4.81], [6.24, 6.59, 8.89], [0.17, 0.01, 0.43], [3.49, 6.31, 7.06], [7.83, 9.1, 6.14], [4.99, 0.1, 8.8]], "O": [[8.47, 9.92, 2.06], [0.08, 3.04, 8.02], [4.02, 5.31, 4.37], [1.62, 4.98, 3.22], [9.11, 2.86, 0.75], [4.77, 7.16, 1.39], [10.47, 8.24, 1.64], [1.51, 2.7, 10.42], [3.87, 1.19, 6.55], [7.58, 1.24, 9.03], [0.05, 8.42, 9.5], [5.78, 9.77, 1.32], [6.45, 0.23, 3.92], [5.31, 8.08, 4.27], [7.96, 9.15, 9.27], [3.23, 3.22, 8.17], [0.93, 4.48, 5.79], [2.29, 7.46, 3.92], [9.5, 4.06, 3.4], [3.96, 5.28, 9.51], [9.62, 1.14, 6.35], [6.8, 4.55, 0.75], [3.81, 2.37, 3.95], [0.77, 7.09, 6.79], [2.2, 7.04, 0.98], [8.89, 3.93, 6.15], [2.53, 9.43, 5.66], [3.03, 10.23, 0.21]]}}, "density": {"method": "The volume that VASP's r²SCAN+rVV10 gave after the learned potential's quench.", "known_error": "It was 4% from the measured density (root mean square) in 45 oxide glasses and dense films.", "g_per_cm3": 7.24}, "thermal_conductivity": {"method": "Calculated by the harmonic theory of Allen and Feldman, in r²SCAN+rVV10 without spin, by our plane-wave PAW DFT code. That relaxed the cell's atoms again at its volume, to 0.003 eV/Å, and found its force constants by perturbation theory, at 500 eV and Γ. They were interpolated to 4×4×4 wavevectors, with the long-ranged forces of the Born charges. A mode's diffusivity sums its couplings to the others by the heat flux, and we gave that sum's delta function a Gaussian's standard deviation of 1.3 meV, which is four spacings of the lower half of the modes. The modes have Bose–Einstein statistics, and the structure is frozen at every temperature. Anharmonicity, the long free paths of sound waves, any electrons' heat and a film's interfaces are left out.", "known_error": "It usually reads low, and it failed its check on films. For about 55 bulk oxide glasses at room temperature, it gave a median 0.8 of the measured value, and 0.65 to 1.1 for eight in ten. About a quarter of those were measured as diffusivities, which we multiplied by our own heat capacities. For 19 oxide and nitride films the median was 0.8 too, but that range was 0.5 to 1.6, and it predicted the changes between one laboratory's films no better than assuming none. In–Zn and In–Ga–Zn oxides read 0.45 to 0.75, and no oxide of Hf or Zr could be checked. Other temperatures are nearly unchecked, and the cold values can be much lower still, as Si₃N₄'s was at 100 K.", "at_300_k_w_per_m_k": 0.781, "along_x_y_and_z_at_300_k_w_per_m_k": [0.769, 0.785, 0.79], "by_temperature_w_per_m_k": {"100 K": 0.353, "150 K": 0.503, "200 K": 0.623, "250 K": 0.714, "300 K": 0.781, "400 K": 0.867, "500 K": 0.915, "600 K": 0.945}}, "dielectric_response": {"method": "Perturbation theory in r²SCAN+rVV10 by our DFT code, on a shifted 2×2×2 mesh, with the ions' part from the harmonic modes at Γ. One soft mode can dominate that part in a cell.", "known_error": "These weren't themselves checked against measurements. In 356 oxide cells both constants were a median 2% above those of a method in VASP, whose static constant erred by about 25% against measured oxides. That one was 1.6 to 1.8 times too high for five of nine films with much La or Zr, and only 0.4 to 0.6 of the four highest measured constants, those of Nb₂O₅, SrTa₂O₆, LaLuO₃ and a bismuth borate.", "electronic_dielectric_constant": 4.97, "static_dielectric_constant": 20.3, "mean_born_charges_e": {"Al": 2.74, "Hf": 4.59, "Mg": 2.11, "N": -2.97, "O": -2.44}}, "run_times": ["r²SCAN+rVV10 relaxation, perturbation theory with a field and Allen–Feldman sums in our DFT code (99 atoms): 646 s on 16 vCPUs (AMD EPYC)."]}